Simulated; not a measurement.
{"formula": "BaAg9In2", "space_group": "R-3m", "property": "relaxed structure and formation energy", "method": {"name": "r²SCAN", "program": "dft", "known_error": "On alloys and other crystals with few anions or none in our tests, it missed measured formation enthalpies by 0.05 eV per atom and volumes by 1.5% on average. Its competing phases and elements may have used any of our builds. Put on one zero, their energies agreed within 0.13 meV per atom in nine of ten, but about one magnetic run in fifty ended in another state."}, "notes": ["A learned potential took the relaxation's first steps, and DFT finished it. No distortion of lower symmetry was looked for, except any that an order of spins or orbitals brings, so the crystal may be unstable against one.", "The hull is built from a list of measured and predicted phases of these elements, in the same method. Most of those were relaxed by a learned potential and then loosely by DFT, which in a few left the potential's cell as it was.", "In our tests the cohesive energies of 22 transition metals missed by 0.4 eV per atom on average, and a compound carries its elements' errors in proportion.", "The states at the Fermi level are averaged over about 0.1 eV.", "A label such as Ag1 counts that element's sites, in the structure's order.", "The formation energy is relative to bcc Ba, fcc Ag and tetragonal In.", "Our list of phases has no other structure of this formula, so none was compared."], "structure": {"cell": {"a": 5.695, "c": 27.026}, "sites": [["Ba", "3a", 0, 0, 0], ["Ag", "3b", 0, 0, 0.5], ["Ag", "6c", 0, 0, 0.3342], ["Ag", "18h", 0.1636, 0.8364, 0.2467], ["In", "6c", 0, 0, 0.1442]], "relaxed_in": "r²SCAN", "before_relaxation": {"source": "a calculated one from the Alexandria database", "space_group": "R-3m", "cell": {"a": 5.713, "c": 27.833}, "sites": [["Ba", "3a", 0, 0, 0], ["Ag", "3b", 0, 0, 0.5], ["Ag", "6c", 0, 0, 0.3337], ["Ag", "18h", 0.1643, 0.8357, 0.2471], ["In", "6c", 0, 0, 0.1435]]}}, "values": {"formation_energy_eV_per_atom": -0.086, "energy_above_hull_meV_per_atom": 78, "cohesive_energy_eV_per_atom": 2.81, "band_gap_eV": 0.0, "states_at_fermi_level_per_eV_per_atom": 0.35, "unenhanced_sommerfeld_coefficient_mJ_per_K2_per_mol_of_atoms": 0.83, "density_g_per_cm3": 8.78, "volume_Å3_per_atom": 21.09, "magnetic_order": "none", "dimensions_of_bonding": 3, "is_polar": false, "nearest_neighbours_Å": {"Ag–Ag": 2.74, "Ag–In": 3.21, "Ba–Ag": 3.29}, "neighbours": {"Ba": "18 Ag (6 at 3.29 and 12 at 3.69 Å) and 2 In at 3.90 Å", "Ag1": "6 Ag at 2.74 Å and 6 In at 3.34 Å [icosahedron]", "Ag2": "9 Ag (6 at 2.86 and 3 at 3.29 Å) and 3 Ba at 3.29 Å", "Ag3": "7 Ag at 2.74 to 2.90 Å, 3 In (1 at 3.21 and 2 at 3.24 Å) and 2 Ba at 3.69 Å [icosahedron]", "In": "12 Ag (3 at 3.21, 6 at 3.24 and 3 at 3.34 Å), 3 In at 3.51 Å and 1 Ba at 3.90 Å"}, "lowest_mixture_of_other_formulas": [{"formula": "Ag", "share_of_atoms": 0.75}, {"formula": "BaIn2", "space_group": "Imma", "share_of_atoms": 0.25, "formation_energy_eV_per_atom": -0.655, "structure_is_from": "the Materials Project"}], "energy_above_that_mixture_meV_per_atom": 78}, "notes_on_the_results": {"notes": ["No lower state came from starting with parallel or opposed spins."]}, "run_times": {"relaxation_and_ground_state": ["The learned potential PET-MAD, first guess at the structure, which DFT may not use (12 atoms): 14 s on 4 vCPUs (AMD EPYC).", "r²SCAN single point, 8 runs (12 atoms): from 11 s (32 k-points, spin-polarised) to 36 s (196 k-points, spin-polarised, light settings) on 4 vCPUs (AMD EPYC), summing to 2.6 min.", "r²SCAN single point, 4 runs (24 atoms, spin-polarised, light settings): from 15 s (98 k-points) to 44 s (100 k-points) on 16 vCPUs (AMD EPYC), summing to 1.9 min.", "r²SCAN relaxation, 2 runs (12 atoms): 12 s (196 k-points, 5 steps) and 15 s (392 k-points, 6 steps) on 16 vCPUs (AMD EPYC).", "r²SCAN single point with band energies (12 atoms, 196 k-points, bands at 98 k-points): 13 s on 16 vCPUs (AMD EPYC).", "Together these used 52 vCPU-minutes."]}}